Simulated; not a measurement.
{"title": "Ligand exchange on a hydrogen-ended face, on Ge(111), with one H on each top Ge atom: Si₂Cl₆ binds at Ge–H and loses Cl as HCl", "sort": "ligand exchange on a hydrogen-ended face", "process": "Steps of this sort occur in a precursor's half-cycle of atomic layer deposition. These molecules and this surface are one of many combinations that were calculated for comparison, and need not be a working process.", "equation": "Ge–H* + Si₂Cl₆ → Ge–Si(SiCl₃)Cl₂* + HCl", "notation": "A star marks what is bound to the surface. SiCl₃ is trichlorosilyl.", "surface": "Ge(111), with one H on each top Ge atom", "molecules": ["Si₂Cl₆, hexachlorodisilane (HCDS)", "HCl, hydrogen chloride"], "series": [{"series": "on several surfaces: Si₂Cl₆ binds at X–H and loses Cl as HCl", "what_changes": "the surface", "here": "Ge(111), with one H on each top Ge atom"}], "method": {"slab": "The slab was cut from the bulk crystal, with 3 bilayers and an H-capped back. The lowest bilayer and its H are held. The cell has r²SCAN+rVV10's own lattice constants. For this record DFT relaxed all but the 27 held atoms of the slab's 72 (Ge₅₄H₁₈), in a periodic cell of 12.00 by 12.00 Å at 120° (1.25 nm²) that is 30 Å high.", "dft": "Plane-wave PAW DFT in our DFT code, with a cutoff of 510 eV (around which the plane waves fade out), a 2×2 mesh of k-points shifted from Γ by 0.5 and 0.5 of a step, Gaussian smearing of 0.01 eV and a dipole correction. Each gas is one molecule in a box, at the same cutoff. Structures were converged on r²SCAN+rVV10's own forces, to 0.03 eV/Å unless a doubt says otherwise, by our optimiser, in which a learned potential only chooses the next point. Each energy is then a single point with a search for lower electronic states, magnetic ones included. The values in HSE06-D3(BJ), rev-vdW-DF2 and RPBE are such single points on r²SCAN+rVV10's structures, and not those methods' own minima or saddles. RPBE has no dispersion term, so can put a state that dispersion binds, as it does a large adsorbed molecule, far too high.", "search": "Paths were searched with the potential PET-MAD (PET-MAD-S 1.6, learned from r²SCAN without spin), with D3(BJ) added. From 2 choices of reacting atoms it relaxed 224 poses with the bonds half made, tried to climb from 32 of them to saddles, and drove the bonds from 20 other starts, and found 28 paths, repeats included. A second learned potential made 145 further searches for saddles and relaxed 200 poses of the adsorbed gas. 4 of the lowest paths were then tried in DFT. The record gives one that runs downhill from the gas if there is one, and otherwise the lowest, preferring those without side reactions. Each saddle has a negative curvature in DFT, and was followed down on both sides. A lower path, or another reaction altogether, may exist. Any barrier between the gas and the path's start wasn't searched for in DFT.", "clusters": "A value “on a cluster” is the slab's in HSE06-D3(BJ), plus the named method's less HSE06-D3(BJ)'s on H10Cl6Ge4Si2, which is cut from each structure around the reacting atoms, with H on its 9 cut bonds. A gas is its own cluster. Those runs are our DFT code's, all-electron and scalar-relativistic, with the functionals in x2c-TZVPPall with added diffuse functions, and with no counterpoise correction. Whatever the cluster leaves out, such as most of a molecule's binding by dispersion, stays the hybrid's. As a test of the cut, the change from r²SCAN+rVV10 to HSE06-D3(BJ) in the barrier differs by 0.02 eV between cluster and slab, or 1% of that value.", "zero_point_terms": "They are harmonic, from the vibrations of 13 atoms at and around the reacting bonds, with all the others held. Each is for r²SCAN+rVV10's own states, and needn't suit a method whose value is between others.", "warnings": "The optimiser's points go through the program's interface for dynamics, which can warn of a trajectory's energy whenever the search jumps to an unrelated structure. A real change of electronic state at a given structure shows against its single point, and is then listed as a doubt."}, "known_errors": ["This sort of step hasn't been checked against measurements. Where 17 of our saddles' energies from the gas were set against experiments, mostly for small molecules on silicon and metals, r²SCAN+rVV10 was off by 0.38 eV on average (70% of their mean size), and too low in 16. On the same structures the error was 0.30 eV (55%) in rev-vdW-DF2, 0.28 eV (51%) in RPBE.", "In 97 random steps of this kind, searched with one potential, a second search with twice the tries found a path more than 0.1 eV lower, or one with no barrier, in 16, where barriers averaged 0.9 eV. Three slower ones hadn't ended, and neither search can find a mechanism that wasn't among its routes.", "On our structures, mostly of non-metals, VASP's single points repeated 133 of r²SCAN+rVV10's barriers to 0.008 eV on average (1% of their mean size), and 159 reaction energies to 0.012 eV (1%). A finer k-mesh moved such values by under 0.01 eV on average (under 1%), and by 0.17 eV at most.", "Energies are electronic ones, extrapolated to no smearing, with no zero-point, thermal or entropy terms and no spin–orbit coupling. They hold for this slab and coverage, and the slab's size wasn't varied for this case."], "reacting_bonds": {"site_and_mechanism": "at a GeH bonded to three Ge, with that group's own hydrogen", "bonds_to_form": ["H67–Cl79", "Si73–Ge49"], "bonds_to_break": ["Ge49–H67", "Si73–Cl79"]}, "outcome": "One saddle was found on the path.", "values": [{"quantity": "barrier", "definition": "The energy of the saddle less that of the adsorbed complex. The path itself starts 0.06 eV above the latter, and no barrier between those two was calculated.", "eV": {"r²SCAN+rVV10": 2.08, "HSE06-D3(BJ)": 2.08, "rev-vdW-DF2": 1.9, "RPBE": 2.42, "ωB97M-V on a cluster": 2.39}, "agreement": "The slab's 3 methods with dispersion span 0.18 eV, or 9% of r²SCAN+rVV10's value.", "zero_point_term_to_add_eV": {"r²SCAN+rVV10": -0.08}}, {"quantity": "saddle's energy from the gas", "definition": "The energy of the saddle less that of the reactants apart. It's negative where the saddle lies below the gas's level.", "eV": {"r²SCAN+rVV10": 1.75, "HSE06-D3(BJ)": 1.51, "rev-vdW-DF2": 1.58, "RPBE": 2.8, "ωB97M-V on a cluster": 1.86}, "agreement": "The slab's 3 methods with dispersion agree on the sign, and span 0.24 eV, or 14% of r²SCAN+rVV10's value. RPBE, without dispersion, has the same sign as r²SCAN+rVV10.", "zero_point_term_to_add_eV": {"r²SCAN+rVV10": -0.07}}, {"quantity": "reverse barrier", "definition": "The energy of the saddle less that of the path's end.", "eV": {"r²SCAN+rVV10": 1.56, "HSE06-D3(BJ)": 1.75, "rev-vdW-DF2": 1.47, "RPBE": 1.7, "ωB97M-V on a cluster": 1.9}, "agreement": "The slab's 3 methods with dispersion span 0.28 eV, or 18% of r²SCAN+rVV10's value.", "zero_point_term_to_add_eV": {"r²SCAN+rVV10": -0.06}}, {"quantity": "largest rise", "definition": "Each method's own largest rise from one state to a later one, between the reactants and the products, among the states that it calculated. In r²SCAN+rVV10 it's from the adsorbed complex to the saddle.", "eV": {"r²SCAN+rVV10": 2.08, "HSE06-D3(BJ)": 2.08, "rev-vdW-DF2": 1.9, "RPBE": 2.8, "ωB97M-V on a cluster": 2.39}, "agreement": "The slab's 3 methods with dispersion span 0.18 eV, or 9% of r²SCAN+rVV10's value.", "zero_point_term_to_add_eV": {"r²SCAN+rVV10": -0.08}}, {"quantity": "adsorption energy", "definition": "The energy of the adsorbed complex less that of the reactants apart. It's negative where the gas binds, before it reacts. Only places near the reacting sites were searched.", "eV": {"r²SCAN+rVV10": -0.33, "HSE06-D3(BJ)": -0.56, "rev-vdW-DF2": -0.32, "RPBE": 0.37, "ωB97M-V on a cluster": -0.53}, "agreement": "The slab's 3 methods with dispersion agree on the sign, and span 0.24 eV, or 73% of r²SCAN+rVV10's value. RPBE, without dispersion, has the opposite sign to r²SCAN+rVV10.", "zero_point_term_to_add_eV": {"r²SCAN+rVV10": 0.01}}, {"quantity": "reaction energy", "definition": "The energy of the products apart less that of the reactants apart. It's negative where the step releases energy. The surface after was relaxed from this path's end, and may not be in its lowest form.", "eV": {"r²SCAN+rVV10": 0.38, "HSE06-D3(BJ)": 0.0, "rev-vdW-DF2": 0.3, "RPBE": 1.06, "ωB97M-V on a cluster": 0.17}, "agreement": "The slab's 3 methods with dispersion span 0.38 eV, or 100% of r²SCAN+rVV10's value. RPBE, without dispersion, has the same sign as r²SCAN+rVV10.", "zero_point_term_to_add_eV": {"r²SCAN+rVV10": -0.04}}, {"quantity": "reaction energy before anything leaves", "definition": "The energy of the path's end less that of the reactants apart.", "eV": {"r²SCAN+rVV10": 0.19, "HSE06-D3(BJ)": -0.24, "rev-vdW-DF2": 0.11, "RPBE": 1.1, "ωB97M-V on a cluster": -0.04}, "agreement": "The slab's 3 methods with dispersion disagree on the sign, and span 0.43 eV, or 226% of r²SCAN+rVV10's value. RPBE, without dispersion, has the same sign as r²SCAN+rVV10. ωB97M-V on a cluster has the opposite sign to r²SCAN+rVV10.", "zero_point_term_to_add_eV": {"r²SCAN+rVV10": -0.01}}, {"quantity": "desorption energy of what leaves", "definition": "The energy of the products apart less that of the path's end. It includes the surface's relaxation afterwards, and no barrier to it was searched for.", "eV": {"r²SCAN+rVV10": 0.19, "HSE06-D3(BJ)": 0.23, "rev-vdW-DF2": 0.19, "RPBE": -0.04, "ωB97M-V on a cluster": 0.21}, "agreement": "The slab's 3 methods with dispersion agree on the sign, and span 0.04 eV, or 21% of r²SCAN+rVV10's value. RPBE, without dispersion, has the opposite sign to r²SCAN+rVV10.", "zero_point_term_to_add_eV": {"r²SCAN+rVV10": -0.03}}], "rate_constants": {"about": "log₁₀ of rates in s⁻¹ over one saddle at one site, by harmonic transition-state theory. Each takes its method's energies, and r²SCAN+rVV10's quantum vibrations of the atoms that the zero-point terms cover, with those under 50 cm⁻¹ raised to that. The spread is that of the methods with dispersion. It isn't the whole error, since tunnelling, other paths, anharmonic motion and the other atoms' entropy are left out. None is given where a barrier is too low for the theory, or from a molecule that the method binds by under 3kT. They haven't been checked against measurements, and aren't rates of growth or etching.", "tables": [{"of": "From the gas over the saddle. It's for a free site and an ideal gas at 1 Torr, and holds while adsorbed molecules mostly desorb again. None is given where they would mostly fill the site.", "rates": [{"celsius": 100, "log10_per_second": {"r²SCAN+rVV10": -23.0, "HSE06-D3(BJ)": -19.9, "rev-vdW-DF2": -20.7, "RPBE": -37.2, "ωB97M-V on a cluster": -24.6}, "spread_in_decades": 4.7}, {"celsius": 200, "log10_per_second": {"r²SCAN+rVV10": -18.0, "HSE06-D3(BJ)": -15.5, "rev-vdW-DF2": -16.2, "RPBE": -29.2, "ωB97M-V on a cluster": -19.2}, "spread_in_decades": 3.7}, {"celsius": 300, "log10_per_second": {"r²SCAN+rVV10": -14.7, "HSE06-D3(BJ)": -12.6, "rev-vdW-DF2": -13.2, "RPBE": -23.9, "ωB97M-V on a cluster": -15.7}, "spread_in_decades": 3.1}, {"celsius": 400, "log10_per_second": {"r²SCAN+rVV10": -12.3, "HSE06-D3(BJ)": -10.6, "rev-vdW-DF2": -11.0, "RPBE": -20.2, "ωB97M-V on a cluster": -13.2}, "spread_in_decades": 2.6}]}, {"of": "From the adsorbed complex over the saddle. The molecule can desorb instead, so this doesn't rank gases by how readily they react.", "rates": [{"celsius": 100, "log10_per_second": {"r²SCAN+rVV10": -14.3, "HSE06-D3(BJ)": -14.3, "rev-vdW-DF2": -11.9, "RPBE": null, "ωB97M-V on a cluster": -18.5}, "spread_in_decades": 6.6}, {"celsius": 200, "log10_per_second": {"r²SCAN+rVV10": -8.6, "HSE06-D3(BJ)": -8.6, "rev-vdW-DF2": -6.6, "RPBE": null, "ωB97M-V on a cluster": -11.9}, "spread_in_decades": 5.3}, {"celsius": 300, "log10_per_second": {"r²SCAN+rVV10": -4.8, "HSE06-D3(BJ)": -4.8, "rev-vdW-DF2": -3.2, "RPBE": null, "ωB97M-V on a cluster": -7.5}, "spread_in_decades": 4.3}, {"celsius": 400, "log10_per_second": {"r²SCAN+rVV10": -2.2, "HSE06-D3(BJ)": -2.2, "rev-vdW-DF2": -0.8, "RPBE": null, "ωB97M-V on a cluster": -4.5}, "spread_in_decades": 3.7}]}, {"of": "Backwards from the path's end over the saddle. The molecule can desorb instead, so this doesn't rank gases by how readily they react.", "rates": [{"celsius": 100, "log10_per_second": {"r²SCAN+rVV10": -9.0, "HSE06-D3(BJ)": -11.6, "rev-vdW-DF2": -7.8, "RPBE": null, "ωB97M-V on a cluster": -13.7}, "spread_in_decades": 5.9}, {"celsius": 200, "log10_per_second": {"r²SCAN+rVV10": -4.8, "HSE06-D3(BJ)": -6.9, "rev-vdW-DF2": -3.8, "RPBE": null, "ωB97M-V on a cluster": -8.5}, "spread_in_decades": 4.7}, {"celsius": 300, "log10_per_second": {"r²SCAN+rVV10": -2.0, "HSE06-D3(BJ)": -3.7, "rev-vdW-DF2": -1.2, "RPBE": null, "ωB97M-V on a cluster": -5.1}, "spread_in_decades": 3.9}, {"celsius": 400, "log10_per_second": {"r²SCAN+rVV10": null, "HSE06-D3(BJ)": -1.6, "rev-vdW-DF2": null, "RPBE": null, "ωB97M-V on a cluster": -2.7}}]}]}, "notes": ["A separate search over sites and conformers found no product of this equation alone that lies more than 0.05 eV below this path's."], "states": {"about": "All of these are r²SCAN+rVV10's, unless a key names another method. An atom's number is its place in the cell, and a bonded neighbour is any atom within about 1.3 times the sum of the covalent radii, which at a saddle can be a mere contact. Energies count from the surface before the step, with any arriving gas far away. An imaginary wavenumber is from DFT's curvature along a direction that the optimiser's model gave, so its size is a lower limit. Stiff vibrations are the harmonic ones above 1300 cm⁻¹, of the atoms around the reacting bonds alone. Bader's charges are left out where their basins were doubtful, and on a slab with covalent bonds between like atoms, where their signs can mislead. Löwdin's are on another scale, and are too positive by the electrons that their orbitals miss, as their mean shows. A slab's gap and edges are those of the whole thin slab at its k-points, surface states and underside included, so they aren't the material's own. Those points omit Γ, so they can overstate even the slab's gap, and serve only to compare states. Where a molecule has no bound empty level, its LUMO is a state of its box. The dipole is the whole cell's, and is positive where its positive end is on top.", "in_order": [{"state": "the surface before the step", "is": "a minimum", "lengths_Å": {"Ge49–H67": 1.54}, "stiff_vibrations_per_cm": [2039], "bonded_neighbours_Å": {"Ge49": "H67 1.54, Ge43 2.44, Ge42 2.44, Ge40 2.44", "H67": "Ge49 1.54"}, "loewdin_charges_e": {"Ge49": 0.1, "H67": -0.02, "mean of all atoms": 0.03}, "gap_eV": {"r²SCAN+rVV10": 1.48, "HSE06-D3(BJ)": 1.82}, "band_edges_from_the_vacuum_eV": {"r²SCAN+rVV10": {"highest_filled": -4.68, "lowest_empty": -3.2}, "HSE06-D3(BJ)": {"highest_filled": -4.85, "lowest_empty": -3.02}}, "dipole_e_Å": 0.01}, {"state": "the arriving gas", "is": "a molecule of Si₂Cl₆", "lengths_Å": {"Si73–Cl79": 2.03}, "bonded_neighbours_Å": {"Si73": "Cl79 2.03, Cl78 2.03, Cl80 2.03, Si75 2.33", "Cl79": "Si73 2.03"}, "loewdin_charges_e": {"Si73": 0.91, "Cl79": -0.2, "mean of all atoms": 0.08}, "homo_lumo_gap_eV": {"r²SCAN+rVV10": 6.07, "HSE06-D3(BJ)": 6.81}}, {"state": "the adsorbed complex", "is": "a minimum off the path, the lowest that was found with the gas whole, which may lie at another site", "energy_eV": -0.33, "lengths_Å": {"Si73–Cl79": 2.03, "Cl74–H65": 2.86, "Cl79–H68": 2.87}, "stiff_vibrations_per_cm": [2044], "bonded_neighbours_Å": {"H65": "Ge47 1.54", "H68": "Ge50 1.54", "Si73": "Cl80 2.03, Cl79 2.03, Cl78 2.03, Si75 2.36", "Cl74": "Si75 2.03", "Cl79": "Si73 2.03"}, "loewdin_charges_e": {"H65": -0.03, "H68": -0.03, "Si73": 0.89, "Cl74": -0.2, "Cl79": -0.2, "mean of all atoms": 0.03}, "gap_eV": {"r²SCAN+rVV10": 1.48, "HSE06-D3(BJ)": 1.82}, "dipole_e_Å": 0.01}, {"state": "the path's start", "is": "a minimum", "energy_eV": -0.28, "lengths_Å": {"H67–Cl79": 3.05, "Si73–Ge49": 4.56, "Ge49–H67": 1.54, "Si73–Cl79": 2.04}}, {"state": "the saddle", "is": "a saddle", "energy_eV": 1.75, "lengths_Å": {"H67–Cl79": 1.74, "Si73–Ge49": 2.9, "Ge49–H67": 1.91, "Si73–Cl79": 2.77}, "angles_deg": {"Ge49–H67–Cl79": 144, "Si73–Cl79–H67": 36, "H67–Ge49–Si73": 34, "Cl79–Si73–Ge49": 75}, "imaginary_wavenumber_per_cm": 758, "stiff_vibrations_per_cm": [1330], "bonded_neighbours_Å": {"Ge49": "H67 1.91, Ge43 2.46, Ge40 2.46, Ge42 2.47, Si73 2.90", "H67": "Si73 1.69, Ge49 1.91", "Si73": "H67 1.69, Cl80 2.04, Cl78 2.06, Si75 2.36, Ge49 2.90", "Cl79": "none"}, "loewdin_charges_e": {"Ge49": 0.1, "H67": 0.07, "Si73": 0.72, "Cl79": -0.4, "mean of all atoms": 0.03}, "gap_eV": {"r²SCAN+rVV10": 1.19, "HSE06-D3(BJ)": 1.55}, "dipole_e_Å": -0.42}, {"state": "the path's end", "is": "a minimum", "energy_eV": 0.19, "lengths_Å": {"H67–Cl79": 1.28, "Si73–Ge49": 2.41, "Ge49–H67": 5.44, "Si73–Cl79": 5.39}, "stiff_vibrations_per_cm": [2896], "bonded_neighbours_Å": {"Ge49": "Si73 2.41, Ge43 2.44, Ge40 2.46, Ge42 2.47", "H67": "Cl79 1.28", "Si73": "Cl78 2.06, Cl80 2.08, Si75 2.36, Ge49 2.41", "Cl79": "H67 1.28"}, "loewdin_charges_e": {"Ge49": -0.03, "H67": 0.26, "Si73": 0.62, "Cl79": -0.19, "mean of all atoms": 0.03}, "gap_eV": {"r²SCAN+rVV10": 1.47, "HSE06-D3(BJ)": 1.82}, "dipole_e_Å": -0.28}, {"state": "the surface after the step", "is": "a minimum", "lengths_Å": {"Si73–Ge49": 2.41}, "bonded_neighbours_Å": {"Ge49": "Si73 2.41, Ge43 2.44, Ge40 2.46, Ge42 2.47", "Si73": "Cl78 2.06, Cl80 2.07, Si75 2.36, Ge49 2.41"}, "loewdin_charges_e": {"Ge49": -0.03, "Si73": 0.62, "mean of all atoms": 0.03}, "gap_eV": {"r²SCAN+rVV10": 1.47, "HSE06-D3(BJ)": 1.82}, "band_edges_from_the_vacuum_eV": {"r²SCAN+rVV10": {"highest_filled": -5.06, "lowest_empty": -3.58}, "HSE06-D3(BJ)": {"highest_filled": -5.26, "lowest_empty": -3.44}}, "dipole_e_Å": -0.24}, {"state": "the leaving gas", "is": "a molecule of HCl", "lengths_Å": {"H67–Cl79": 1.28}, "stiff_vibrations_per_cm": [2972], "bonded_neighbours_Å": {"H67": "Cl79 1.28", "Cl79": "H67 1.28"}, "loewdin_charges_e": {"H67": 0.28, "Cl79": -0.19, "mean of all atoms": 0.05}, "homo_lumo_gap_eV": {"r²SCAN+rVV10": 7.77, "HSE06-D3(BJ)": 8.29}}]}, "structures": {"about": "Positions in Å of the reacting groups and the atoms that hold them, with the vacuum along +z. The slab is periodic in its plane, so two bonded atoms may be printed a cell apart. The minima and saddles are r²SCAN+rVV10's.", "the path's start": "Ge40 -6.00 8.08 14.05; Ge42 -4.00 4.61 14.04; Ge43 -1.99 8.08 14.06; Ge49 -4.00 6.92 14.81; H67 -4.01 6.89 16.34; Si73 -3.79 7.27 19.35; Cl74 -5.31 8.38 22.38; Si75 -3.58 7.60 21.64; Cl76 -3.19 5.82 22.55; Cl77 -2.05 8.89 21.98; Cl78 -4.17 9.07 18.47; Cl79 -2.04 6.51 18.63; Cl80 -5.31 5.98 18.97", "the saddle": "Ge40 -6.04 8.12 14.14; Ge42 -3.99 4.59 14.14; Ge43 -1.96 8.09 14.12; Ge49 -4.00 6.94 14.87; H67 -3.21 6.54 16.56; Si73 -4.32 7.00 17.75; Cl74 -3.94 9.30 20.45; Si75 -2.89 7.89 19.41; Cl76 -2.33 6.45 20.72; Cl77 -1.26 8.83 18.63; Cl78 -5.90 8.33 17.68; Cl79 -1.94 5.66 17.34; Cl80 -5.16 5.23 18.29", "the path's end": "Ge40 -6.01 8.08 14.09; Ge42 -3.97 4.62 14.11; Ge43 -1.97 8.10 14.05; Ge49 -3.97 6.96 14.88; H67 -0.17 5.85 18.61; Si73 -3.93 6.93 17.28; Cl74 -4.00 10.46 18.44; Si75 -3.16 8.63 18.73; Cl76 -3.60 8.01 20.62; Cl77 -1.13 8.79 18.57; Cl78 -5.82 6.50 17.97; Cl79 1.03 5.39 18.74; Cl80 -2.68 5.40 17.93"}, "run_times": ["search for the step's paths with the learned potential PET-MAD and D3(BJ) (80 atoms): 3,115 s on 16 vCPUs (AMD EPYC).", "first guesses at the step's saddles with the learned potential PET-MAD and D3(BJ) (80 atoms): 389 s on 16 vCPUs (AMD EPYC).", "searches for saddles and their ends with a learned potential, and not DFT, 3 runs (80 atoms): 16 to 94 s each on one shared H100.", "turning groups about their bonds, with no energies: 2 s on 4 vCPUs (AMD EPYC).", "relaxations with a learned potential, and not DFT, 2 runs (78 to 80 atoms): 9 to 25 s each on one shared H100.", "checks of the proposed structures with the learned potential PET-MAD and D3(BJ), 2 runs (80 atoms): 17 to 52 s each on 8 vCPUs (AMD EPYC, Intel Xeon).", "r²SCAN+rVV10 relaxation in our DFT code, with the learned potential PET-MAD choosing the steps, 10 runs (72 to 80 atoms): 58 to 658 s each on 16 vCPUs (AMD EPYC, Intel Xeon).", "r²SCAN+rVV10 single point in our DFT code, with a search for lower electronic states, 13 runs (72 to 80 atoms): 96 to 379 s each on 16 vCPUs (AMD EPYC, AMD EPYC 9755, Intel Xeon, Intel Xeon 6975P-C).", "r²SCAN+rVV10 relaxation of a molecule in our DFT code, with the learned potential PET-MAD choosing the steps, 2 runs (2 to 8 atoms): 21 to 22 s each on 8 vCPUs (AMD EPYC, Intel Xeon).", "r²SCAN+rVV10 single point of a molecule in our DFT code, with a search for lower electronic states, 2 runs (2 to 8 atoms): 20 to 29 s each on 8 vCPUs (AMD EPYC, AMD EPYC 9755).", "r²SCAN+rVV10 search for saddles and their ends in our DFT code, with the learned potential PET-MAD choosing the steps (80 atoms): 1,685 s on 16 vCPUs (Intel Xeon).", "search for the lowest product with the learned potential PET-MAD and D3(BJ) (80 atoms): 141 s on 16 vCPUs (AMD EPYC).", "rev-vdW-DF2 single point of a molecule in our DFT code, with a search for lower electronic states, 2 runs (2 to 8 atoms): 13 to 17 s each on 8 vCPUs (AMD EPYC, AMD EPYC 9755).", "RPBE single point of a molecule in our DFT code, with a search for lower electronic states, 2 runs (2 to 8 atoms): 9 to 11 s each on 8 vCPUs (AMD EPYC, AMD EPYC 9755).", "HSE06-D3(BJ) single point of a molecule in our DFT code, with a search for lower electronic states (8 atoms): 14 s on one H200.", "HSE06-D3(BJ) single point of a molecule in our DFT code, with a search for lower electronic states (2 atoms): 21 s on 8 vCPUs (AMD EPYC 9755).", "rev-vdW-DF2 single point in our DFT code, with a search for lower electronic states (72 atoms): 105 s on 16 vCPUs (AMD EPYC).", "RPBE single point in our DFT code, with a search for lower electronic states (72 atoms): 93 s on 16 vCPUs (AMD EPYC).", "HSE06-D3(BJ) single point in our DFT code, with a search for lower electronic states (72 atoms): 22 s on one H200.", "rev-vdW-DF2 single points on 4 structures in our DFT code, with a search for lower electronic states (80 atoms): 522 s on 16 vCPUs (Intel Xeon).", "RPBE single points on 4 structures in our DFT code, with a search for lower electronic states (80 atoms): 319 s on 16 vCPUs (Intel Xeon).", "HSE06-D3(BJ) single points on 4 structures in our DFT code, with a search for lower electronic states (80 atoms): 96 s on one H100.", "r²SCAN+rVV10 force constants by finite differences in our DFT code, 5 runs (72 to 80 atoms): 561 to 2,093 s each on 16 vCPUs (AMD EPYC, AMD EPYC 9755, Intel Xeon 6975P-C).", "r²SCAN+rVV10 force constants by finite differences in our DFT code, 2 runs (2 to 8 atoms): 29 to 207 s each on 8 vCPUs (AMD EPYC, AMD EPYC 9755).", "single points of a molecule or a capped cluster in HSE06-D3(BJ), ωB97M-V, r²SCAN+rVV10, in a triple-zeta basis, in our DFT code, 7 runs (2 to 22 atoms): 5 to 57 s each on 8 vCPUs (AMD EPYC, Intel Xeon)."]}